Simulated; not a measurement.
{"formula": "NaPuMoO4(SO4)", "space_group": "I-4", "property": "magnetic ground state among collinear orders", "method": {"name": "r²SCAN+U (U = 1 eV on Pu and 2.7 eV on Mo)", "program": "dft", "known_error": "Our tests don't give its error for the magnetic order of a compound of Np or Pu, and it can choose the wrong order, or give one to a crystal that really has none."}, "notes": ["The moments are spins alone, and a site's is that within a sphere whose radius is about 0.4 of its atom's shortest bond.", "The values with spin–orbit coupling rest on a further run, with no atom moved and the spins started along c. All the others leave it out. A small change in an actinide's spin doesn't show that the coupling matters little.", "The moments on plutonium are the spins alone, without the orbital moment, which opposes the spin and is usually as large or larger. The real moments on plutonium, and their order, may be quite different, or they may vanish. With five 5f electrons plutonium's real moment is about 1 μB at most, and with six it is zero, so a larger spin here doesn't mean a larger real moment.", "With spin–orbit coupling a gap in r²SCAN+U is usually too narrow, so it needn't be nearer the real one than the gap without."], "caution": "Some of these results are doubtful; see the notes after them.", "structure": {"cell": {"a": 5.125, "c": 11.687}, "sites": [["Na", "2a", 0, 0, 0], ["Pu", "2c", 0, 0.5, 0.25], ["Mo", "2b", 0, 0, 0.5], ["S", "2d", 0, 0.5, 0.75], ["O", "8g", 0.1264, 0.2598, 0.4167], ["O", "8g", 0.1296, 0.7023, 0.8213]], "relaxed_in": "r²SCAN+U (U = 1 eV on Pu and 2.7 eV on Mo)", "starting_structure": "a calculated one from the Open Quantum Materials Database"}, "values": {"magnetic_order": "ferromagnetic", "kind_of_order_is_decided_in_this_method": false, "net_moment_μB_per_formula_unit": 5.0, "magnetisation_T": 0.38, "site_moments_μB": {"Pu": 4.46}, "with_spin_orbit": {"sizes_of_spin_moments_μB": {"Pu": 4.28}, "net_spin_moment_μB_per_formula_unit": 4.84}, "without_it_on_the_same_k_points": {"sizes_of_spin_moments_μB": {"Pu": 4.46}, "net_spin_moment_μB_per_formula_unit": 5.0}, "list_of_orders": [{"order": "parallel spins", "energy_meV_per_magnetic_atom": 0}, {"order": "spins opposed in all of the Pu–Pu pairs at 5.11 Å, all at 5.14 Å and half at 6.88 Å", "energy_meV_per_magnetic_atom": 0.2}, {"order": "spins opposed in none of the Pu–Pu pairs at 5.11 Å, none at 5.14 Å and all at 6.88 Å", "energy_meV_per_magnetic_atom": 0.2}, {"order": "spins opposed in none of the Pu–Pu pairs at 5.11 Å, all at 5.14 Å and half at 6.88 Å", "energy_meV_per_magnetic_atom": 0.3}]}, "ground_state": {"method": "r²SCAN+U", "program": "dft", "energy_above_hull_meV_per_atom": 0}, "notes_on_the_results": {"notes": ["By their coarse meshes of k-points, the list's energies can be several meV off.", "The lowest orders that were compared lie within 1 meV per magnetic atom of each other, so in this method the crystal would order only below about 10 K, if at all, unless other pairs of spins couple more strongly.", "The magnetic order is undecided, since the lowest states are too close to rank with confidence. One of them has opposed spins and no net moment, and the values are for another.", "This is the lowest state found from six collinear starts. The list's distances and energies, per Pu, are from rougher runs with fewer k-points, on the structure relaxed from parallel spins. With the full k-points, and relaxed only where that promised a gain, the best other state lies 0.2 meV per Pu higher. The gap depends on the order: in r²SCAN+U and on the same k-points, another state, with opposed spins and no net moment, has a gap that is 0.15 eV wider. The list leaves out further states, from +0.4 up.", "An order of the f orbitals strains the crystal by up to 0.4% and shifts atoms by up to 0.02 Å, which is averaged out in the structure that is given.", "The electrons with a U may settle in several states, and this is the lowest that a search found in this cell. The orbitals with a U have less symmetry than the starting structure, and the atoms were free to follow. A run that starts from free atoms' orbitals, with high parallel spins, ends instead in a metal. That lies 36 meV per atom above the lowest state that a search of the orbitals finds, with both on a starting guess that a learned potential had relaxed and DFT hadn't."]}}